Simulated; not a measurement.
{"formula": "Ag2W2O7", "space_group": "P-1", "property": "point defect", "of": {"defect": "interstitial Ag"}, "method": {"name": "HSE06 supercell at one k-point, with the atoms held where r²SCAN left them after a search in PBEsol, and corrected for its size", "program": "VASP 6.6.1, with our DFT code for the band gap and the permittivities, and pydefect 0.10.1 for the correction"}, "notes": ["Charges from +3 to −1 were calculated, in a supercell of 88 atoms whose images lie 10.1 Å apart. There, at one mean-value k-point, away from Γ, VASP relaxed ten defect structures with PBEsol, and then, with r²SCAN, the best at each charge that the defect held. A relaxation stops, often at its first step in the second functional, once it is predicted to gain under 4 meV more in the first or 8 meV in the second, and that gain is counted. One that runs out of steps may have up to 50 meV left. The size correction (after Kumagai and Oba) uses a static permittivity of 10 to 21 by axis.", "Where Ag has a partly filled d or f shell, its levels are less sure, since its structures and spins come from semilocal functionals, and a hybrid too can misplace such a shell.", "Only its likeliest places were calculated, so a lower one may have been missed. Only the nearest neighbours are listed, so longer bonds may be left out.", "In such a compound of W, HSE06's gap may be too wide as well as too narrow, and the levels' depths err with it.", "The remaining notes are on the crystal's structure and ground state.", "r²SCAN puts Cu's and Ag's filled d levels too high, so such a compound's gap is typically 0.8 to 1.5 eV too narrow, and can close."], "caution": "Some of these results are doubtful; see the notes after them.", "structure": {"cell": {"a": 6.014, "b": 7.084, "c": 7.605, "alpha": 72.55, "beta": 85.53, "gamma": 76.52}, "sites": [["Ag", "2i", 0.2212, 0.2132, 0.2452], ["Ag", "2i", 0.2237, 0.835, 0.539], ["W", "2i", 0.2321, 0.2465, 0.7239], ["W", "2i", 0.2254, 0.7906, 0.046], ["O", "2i", 0.0733, 0.7865, 0.2954], ["O", "2i", 0.1075, 0.1426, 1.0018], ["O", "2i", 0.1654, 0.5052, 0.6983], ["O", "2i", 0.2771, 0.5361, 0.0686], ["O", "2i", 0.2987, 0.9016, 0.8046], ["O", "2i", 0.3424, 0.2271, 0.5051], ["O", "2i", 0.482, 0.816, 0.1536]], "relaxed_in": "r²SCAN", "starting_structure": "a measured one from the Crystallography Open Database"}, "values": {"host_band_gap_eV": 2.86, "stable_charges": [1, 0], "further_charges_may_be_stable": true, "transition_levels": [{"charges": "+1/0", "above_valence_band_eV": null, "below_conduction_band_eV": null}]}, "ground_state": {"method": "r²SCAN", "program": "our DFT code", "energy_above_hull_meV_per_atom": 0, "magnetic_order": "none"}, "notes_on_the_results": {"notes": ["VASP then ran HSE06 on two of the defect's structures and on the perfect cell, with the atoms held. Those are the states that were stable in r²SCAN or might become so, with any other spin that lay lowest in PBEsol but that neither of the two could hold, and the hybrid hasn't tested any other charge. The valence-band top is the perfect cell's highest level, moved by r²SCAN's step from its k-point to the true top, and the gap of 2.9 eV is HSE06's by our DFT code. These values leave out spin–orbit coupling, which narrows the ground state's gap by 0.03 eV.", "As the Fermi level rises through the gap, the defect's charge goes from +1 to 0. (+1/0) isn't settled: at a charge of 0, the search for a trapped electron found only one that has at most a quarter of its orbital on any one atom, and whose depth this method can't give. It isn't known whether the defect can turn negative.", "Counting from the valence-band top, the study from r²SCAN's energies, in the same gap, has (+1/0) not settled.", "At a charge of +1, it has 3 O at 2.13 to 2.37 Å.", "In HSE06 some of the charge is in a band at a charge of 0, so that state is left out.", "These further numbers aren't settled. A state at a charge of 0 isn't counted, since some of the charge is in a band. If it is counted, then by HSE06's own states, at +1 and 0, (+1/0) lies 0.07 eV below the conduction-band bottom. The energy of an electron in a wide orbital depends on the cell. At its one k-point, the perfect crystal's lowest empty level lies 0.09 eV above the conduction-band bottom, and the electron gains up to 0.11 eV by exchange with itself.", "The remaining notes are on the crystal's structure and ground state.", "The crystal's relaxation moved far from the starting structure."], "on_the_method": {"known_error": "This sort of defect wasn't checked systematically, but donors' levels deeper than 0.1 eV were 0.3 eV from measured ones on average, and anion vacancies' 0.5 eV."}}, "run_times": {"this_property": ["Our DFT code, r²SCAN single point (22 atoms, 36 k-points): 13 s on 4 vCPUs (Intel Xeon 6975P-C).", "Our DFT code, HSE06 single point with band energies (22 atoms, 36 k-points, bands at 1 k-point): 2.8 min on 16 vCPUs (AMD EPYC).", "Our DFT code, r²SCAN single point with band energies (22 atoms, 72 k-points, bands at 4 k-points): 19 s on 4 vCPUs (AMD EPYC 9R45).", "Our DFT code, r²SCAN DFPT Γ-point phonons, permittivity and Born charges with their ground state (22 atoms, 60 k-points, further k-points of its own for the field's response): 10 s on one H100 GPU.", "pydefect, finite-size charge corrections, 17 runs: 2 to 4 s each on 4 vCPUs, summing to 44 s.", "Its runs, timed or not, include those on the perfect crystal, and the semilocal search for the defect's structures."]}}